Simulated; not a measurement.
{"formula": "Y6Ru2Al", "space_group": "Immm", "property": "optical response and colour of a metal", "method": {"name": "r²SCAN", "program": "dft", "known_error": "In our tests on 21 metals, its reflectance near 633 nm missed the measured one by 4 percentage points in the median, but by 19 to 28 in copper, TiN and AuAl₂, and in an earlier test by 38 in VN."}, "notes": ["The spectrum is that of independent particles, without local fields or spin–orbit coupling. The free electrons' damping isn't calculated, but taken as 0.1 eV. The transitions between bands are smeared by 0.1 eV, and their lifetimes, which would smooth peaks and dips, are left out.", "A reflectance is a flat surface's at normal incidence, and the colour is that of its mirror reflection in daylight. They and ε are means over polarisations. The film is free-standing and has that mean ε, and the sunlight is AM1.5G. The sphere is far smaller than the wavelength, and a value for a range is a mean over photon energy.", "The lowest plasmon is taken as the first energy at which ε₁ rises through zero with an ε₂ under 2, or under 5 if that zero is sharp. The strongest peak of energy loss can lie far higher. Over 8 eV ε₁ often grazes zero, so the plasmon can be many eV wide, and another zero could have counted. Its energy hasn't been tested against measurement."], "structure": {"cell": {"a": 9.359, "b": 9.495, "c": 10.36}, "sites": [["Y", "8l", 0, 0.3029, 0.2411], ["Y", "8m", 0.1857, 0, 0.1713], ["Y", "8n", 0.2823, 0.3191, 0], ["Ru", "4g", 0, 0.1836, 0], ["Ru", "4i", 0, 0, 0.3752], ["Al", "2b", 0, 0.5, 0.5], ["Al", "2d", 0.5, 0, 0.5]], "relaxed_in": "r²SCAN", "starting_structure": "a calculated one from the Alexandria database"}, "values": {"unscreened_plasma_energy_of_free_electrons_eV": 1.57, "least_unscreened_plasma_energy_over_polarisations_eV": 1.5, "polarisation_of_plasmon_and_onset": "along a", "lowest_plasmon_eV": 11.82, "interband_onset_eV": null, "reflectance_percent": {"450 nm": 58, "550 nm": 56, "633 nm": 56, "650 nm": 57}, "permittivity_at_633_nm": {"ε1": -1.3, "ε2": 21}, "interband_ε2": {"0.5 eV": 63, "0.75 eV": 38, "1 eV": 35, "1.25 eV": 33, "1.5 eV": 28, "2 eV": 21, "3 eV": 12, "5 eV": 6.0}, "plasmonic_quality_−ε1/ε2_at_633_nm": 0.06, "colour_CIELAB": {"L*": 80, "a*": -1, "b*": -1, "C*": 1}, "sunlight_absorbed_by_an_opaque_piece_percent": 42, "daylight_through_a_10_nm_film_percent": 21, "width_of_hyperbolic_range_eV": 0.0, "absorption_of_a_small_sphere_in_water_um2_per_um3": {"400 to 700 nm": 15, "700 to 1350 nm": 4.6}, "mean_interband_ε2_from_800_to_2500_nm": 37}, "ground_state": {"method": "r²SCAN", "program": "dft", "energy_above_hull_meV_per_atom": 22, "magnetic_order": "none"}, "notes_on_the_results": {"notes": ["The free electrons' plasma energy is 1.57 eV (1.7 along a, 1.5 along b and 1.5 along c). The plasmon is given for light polarised along a, where the crystal conducts best. That polarisation's ε₁ first rises through zero at 0.81 eV, but with an ε₂ of 36 that is too damped to count as a plasmon. The lowest zero that is sharp, or has little loss, is the plasmon at 11.82 eV.", "For light polarised along a, the ε₂ of the transitions between bands is already over 1 at 0.3 eV, the lowest energy that is looked at, so no onset is given. A clear window, in which it stays under 1 just above the plasmon, is looked for only where the plasmon lies under 5 eV.", "At 633 nm, by axis, ε is 0.73 + 22i along a, 1.2 + 19i along b and −5.8 + 23i along c. Depending on the polarisation, it reflects 54% along a, 52% along b and 61% along c, a contrast of 9 points.", "The absorption of a small sphere of it in water has no strong, clear peak between 0.5 and 5 eV, but rises to 86 μm² per μm³ by 5 eV. The sphere's plasmon needs ε₁ near −3.5 and a small ε₂.", "From 1.61 eV to 2.26 eV, ε₁ is negative for one polarisation and positive for another, and that is the widest of several such stretches. But to count as hyperbolic it has to be larger in size than ε₂ in both, and no such range is 0.05 eV wide. Within that stretch it comes nearest at 1.74 eV, where ε is 3.0 + 24i along a, −0.59 + 23i along b and −3.9 + 31i along c."]}, "run_times": {"this_property": ["r²SCAN single point with independent-particle optics (18 atoms, 5×5×5 k-mesh, 309 bands, k·p interpolation between the k-points): 41 s on 16 vCPUs (AMD EPYC)."]}}